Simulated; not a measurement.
{"material": "amorphous Al₅₄B₄₆ oxide", "family": "silicate glasses and oxynitrides", "design": {"base": "Al", "second": "B", "second_percent": 46, "third": null, "third_percent": 0, "fourth": null, "fourth_percent": 0, "nitrogen": 0}, "nominal_atomic_percent": {"Al": 21.6, "B": 18.4, "O": 60.0}, "method": "One cell of this glass, which learned potentials quenched from the melt and DFT then relaxed. One cell's values scatter about the glass's. Springs kept the hot anions from pairing. So fast a quench leaves more disorder than a real glass has, and the composition may really crystallise or unmix. VASP then calculated the cells in r²SCAN+rVV10 at one k-point, without spin. A cell counts as relaxed if no force is over 0.15 eV/Å. A learned potential proposes how the ions follow a strain or a field, and directions in which it slides are pinned. That can leave one cell's modulus a fifth too high. The moduli are Voigt's averages, an upper bound. Neighbours are counted within 1.32 times the cation's usual distance to its three nearest anions, and their means are over the cations. The mean bond length averages each kind of bond's median. The formation energy is from the elements' crystals and molecules, whose runs had their own cutoff and k-meshes, with no correction. The electrons' responses are plain r²SCAN's. The spectrum is of independent electrons on a finer mesh, with the empty bands raised by HSE06's shift. Tauc's line is fitted where α is 30,000 to 200,000 per cm, and no gap is given where it ends well below the cells' lowest transitions. The index is at 633 nm, from ε∞ in a finite field, with that spectrum's dispersion.", "check_against_measurements": {"summary": "Against measurements on dense films and bulk glasses of oxides and oxynitrides, this method's mean error, and its root-mean-square error in a change, were: density 1% low and 5% (45 cases); Young's modulus 18% low and 21% (29 cases); index 1% high and 3% (34 cases); dielectric constant κ 3% low and 37% (76 cases); Tauc gap 13% low and 23% (31 cases, and 1 with no value). Over amorphous materials of all sorts, they were 1% high and 2% for 50 bond lengths, and 1% high and 13% for 53 coordination numbers. No formation energy or thermal conductivity was compared.", "properties": {"density": {"bar": "met", "least_change_taken_as_resolved": "12%"}, "Young's modulus": {"bar": "missed, with an error in a change of 21% (23% among films), against a bar of 11% and 64% for predicting no change", "least_change_taken_as_resolved": "26%"}, "refractive index": {"bar": "missed, with an error in a change of 4.1% among films, against a bar of 3.5% and 19% for predicting no change", "least_change_taken_as_resolved": "7%"}, "dielectric constant κ": {"bar": "missed, with an error in a change of 37% (45% among films), against a bar of 15% and 90% for predicting no change", "least_change_taken_as_resolved": "57%"}, "Tauc gap": {"bar": "missed, with an error in a change of 23%, against a bar of 9% and 39% for predicting no change", "least_change_taken_as_resolved": "26%"}, "mean bond length": {"bar": "missed, with an error in a change of 2.7% among films, against a bar of 2% and 22% for predicting no change", "least_change_taken_as_resolved": "4%"}, "mean coordination number": {"bar": "missed, with an error in a change of 13% (15% among films), against a bar of 10% and 69% for predicting no change", "least_change_taken_as_resolved": "17%"}}}, "atoms_in_the_cell": {"Al": 21, "B": 19, "O": 60}, "density_g_per_cm3": 2.449, "youngs_modulus_gpa": 68.544, "mean_coordination": 3.775, "mean_bond_length_angstrom": 1.635, "formation_energy_ev_per_atom": -2.872, "static_dielectric_constant": 5.982, "refractive_index": 1.559, "tauc_gap_ev": 6.379, "bulk_modulus_gpa": 44.466, "shear_modulus_gpa": 27.57, "electronic_dielectric_constant": 2.399, "hse06_gap_between_levels_at_gamma_ev": 6.031, "failures": [], "structure_from_the_learned_potential": {"cubic_cell_side_angstrom": 10.544, "positions_angstrom": {"Al": [[2.156, 5.802, 5.066], [9.762, 6.279, 8.666], [9.711, 6.349, 5.569], [5.423, 4.845, 2.03], [9.149, 8.456, 2.402], [8.716, 2.909, 1.563], [0.086, 5.163, 2.814], [7.405, 8.226, 10.036], [3.563, 7.939, 6.32], [1.542, 10.192, 2.3], [7.871, 8.121, 7.005], [2.699, 2.206, 9.295], [6.6, 5.661, 8.529], [4.537, 7.254, 9.341], [4.985, 3.752, 5.144], [1.621, 10.422, 5.295], [5.467, 1.868, 7.825], [3.703, 10.14, 7.817], [8.129, 3.407, 9.071], [10.362, 8.78, 0.154], [0.276, 3.251, 9.506]], "B": [[9.73, 3.035, 6.721], [1.824, 10.428, 10.08], [5.183, 3.614, 9.916], [5.845, 0.066, 9.986], [5.87, 9.35, 5.657], [3.595, 7.021, 1.519], [2.365, 3.507, 3.371], [0.429, 2.082, 2.934], [8.246, 5.647, 2.385], [0.559, 5.917, 0.115], [4.482, 2.401, 3.094], [9.474, 9.195, 4.938], [2.733, 8.256, 3.563], [3.94, 5.242, 7.183], [1.406, 2.44, 6.699], [7.417, 2.534, 6.675], [4.766, 0.916, 5.331], [7.014, 5.769, 5.688], [6.123, 1.712, 1.441]], "O": [[7.061, 2.629, 1.757], [4.358, 1.985, 4.586], [2.341, 9.558, 3.797], [0.63, 9.906, 9.703], [2.874, 7.99, 2.251], [10.429, 6.168, 7.101], [6.131, 9.345, 10.306], [4.05, 8.393, 8.108], [0.376, 5.025, 9.626], [6.271, 6.914, 9.717], [9.128, 6.695, 2.644], [5.224, 3.657, 3.338], [3.533, 7.16, 0.167], [1.922, 1.383, 6.104], [0.224, 9.04, 1.878], [8.539, 7.967, 8.641], [4.696, 5.741, 8.245], [5.067, 1.446, 2.235], [9.139, 8.058, 5.754], [6.984, 5.681, 2.026], [5.849, 5.286, 5.298], [2.801, 4.388, 4.315], [2.777, 7.398, 4.62], [0.906, 5.693, 1.377], [9.031, 4.465, 2.398], [0.479, 5.881, 4.423], [9.179, 3.036, 10.429], [8.332, 5.209, 8.8], [9.8, 1.878, 2.368], [4.411, 2.753, 9.099], [6.936, 9.475, 6.502], [3.017, 6.162, 6.63], [5.507, 10.45, 4.855], [4.418, 0.917, 6.7], [1.51, 2.548, 10.471], [8.747, 9.321, 3.804], [2.309, 10.481, 0.782], [5.25, 0.319, 8.774], [3.136, 2.699, 2.669], [0.088, 7.136, 10.123], [1.178, 1.036, 3.345], [6.245, 1.142, 0.182], [4.84, 4.029, 0.561], [0.344, 3.101, 6.043], [5.114, 8.245, 5.592], [4.044, 4.018, 6.681], [4.267, 6.114, 2.219], [8.219, 5.59, 5.095], [7.334, 2.084, 8.004], [2.649, 9.469, 6.445], [6.166, 2.71, 6.209], [0.942, 3.452, 3.108], [2.653, 0.424, 9.034], [8.63, 8.616, 0.696], [7.031, 6.521, 6.935], [10.505, 9.932, 5.325], [6.382, 3.995, 9.302], [9.677, 3.06, 8.088], [8.55, 2.873, 6.034], [1.715, 2.874, 7.973]]}}, "structure_relaxed_by_dft": {"cubic_cell_side_angstrom": 10.55, "positions_angstrom": {"Al": [[2.15, 5.806, 5.073], [9.77, 6.27, 8.69], [9.713, 6.343, 5.574], [5.429, 4.853, 2.034], [9.166, 8.473, 2.412], [8.711, 2.919, 1.57], [0.088, 5.172, 2.819], [7.412, 8.232, 10.057], [3.573, 7.941, 6.326], [1.566, 10.192, 2.297], [7.894, 8.123, 7.022], [2.693, 2.201, 9.294], [6.609, 5.672, 8.545], [4.526, 7.242, 9.347], [4.979, 3.752, 5.151], [1.639, 10.429, 5.306], [5.462, 1.869, 7.825], [3.724, 10.141, 7.824], [8.13, 3.409, 9.081], [10.369, 8.777, 0.155], [0.266, 3.241, 9.514]], "B": [[9.738, 3.057, 6.722], [1.83, 10.423, 10.078], [5.181, 3.619, 9.915], [5.862, 0.085, 9.987], [5.886, 9.346, 5.646], [3.583, 7.016, 1.522], [2.354, 3.51, 3.373], [0.42, 2.079, 2.927], [8.252, 5.666, 2.377], [0.573, 5.909, 0.128], [4.479, 2.4, 3.1], [9.5, 9.202, 4.958], [2.729, 8.26, 3.57], [3.934, 5.239, 7.196], [1.415, 2.455, 6.691], [7.416, 2.549, 6.671], [4.772, 0.907, 5.323], [7.011, 5.778, 5.685], [6.118, 1.736, 1.436]], "O": [[7.053, 2.661, 1.744], [4.357, 1.981, 4.585], [2.352, 9.57, 3.807], [0.63, 9.901, 9.702], [2.863, 7.992, 2.256], [10.407, 6.117, 7.112], [6.173, 9.383, 10.328], [4.067, 8.391, 8.115], [0.38, 5.012, 9.647], [6.262, 6.933, 9.725], [9.144, 6.712, 2.641], [5.22, 3.667, 3.343], [3.516, 7.149, 0.165], [1.928, 1.406, 6.074], [0.234, 9.052, 1.879], [8.546, 7.962, 8.663], [4.692, 5.736, 8.259], [5.072, 1.447, 2.238], [9.17, 8.057, 5.779], [6.983, 5.697, 2.03], [5.84, 5.287, 5.321], [2.789, 4.391, 4.324], [2.764, 7.403, 4.629], [0.931, 5.696, 1.391], [9.043, 4.483, 2.373], [0.473, 5.886, 4.43], [9.178, 3.018, 10.437], [8.336, 5.215, 8.846], [9.78, 1.884, 2.385], [4.402, 2.754, 9.103], [6.955, 9.467, 6.495], [3.018, 6.169, 6.635], [5.519, 10.45, 4.847], [4.433, 0.904, 6.696], [1.495, 2.516, 10.469], [8.763, 9.323, 3.825], [2.327, 10.465, 0.773], [5.261, 0.316, 8.767], [3.132, 2.702, 2.672], [0.089, 7.129, 10.137], [1.182, 1.036, 3.318], [6.224, 1.184, 0.165], [4.858, 4.039, 0.56], [0.346, 3.122, 6.04], [5.119, 8.243, 5.588], [4.033, 4.016, 6.681], [4.261, 6.113, 2.226], [8.211, 5.616, 5.073], [7.335, 2.089, 8.005], [2.671, 9.479, 6.45], [6.158, 2.712, 6.209], [0.933, 3.455, 3.105], [2.661, 0.42, 9.027], [8.641, 8.619, 0.708], [7.05, 6.519, 6.949], [10.534, 9.936, 5.347], [6.378, 3.996, 9.283], [9.68, 3.073, 8.092], [8.55, 2.9, 6.035], [1.716, 2.876, 7.973]]}}, "run_times": ["melt and quench on the learned potential PET-MAD-S 1.6, 6 runs (100 atoms): 4,538 to 5,126 s each on 4 vCPUs (Intel Xeon).", "r²SCAN+rVV10 relaxation in VASP, 6 runs (100 atoms): 172 to 455 s each on 16 vCPUs (AMD EPYC, Intel Xeon).", "r²SCAN response to a field in VASP, 4 runs (100 atoms): 468 to 3,882 s each on 16 vCPUs (AMD EPYC, Intel Xeon).", "r²SCAN+rVV10 force constants in VASP, 4 runs (100 atoms): 500 to 660 s each on 16 vCPUs (AMD EPYC).", "r²SCAN+rVV10 elastic constants in VASP, 6 runs (100 atoms): 543 to 813 s each on 16 vCPUs (AMD EPYC, Intel Xeon).", "HSE06 levels in VASP, 4 runs (100 atoms): 81 to 133 s each on 16 vCPUs (AMD EPYC, Intel Xeon).", "r²SCAN optical spectrum in VASP, 4 runs (100 atoms): 264 to 329 s each on 16 vCPUs (AMD EPYC, Intel Xeon).", "r²SCAN response to a field in VASP (again, by damped steps, as the Born charges had missed their sum rule) (100 atoms): 1,441 s on 16 vCPUs (AMD EPYC)."]}